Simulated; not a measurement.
{"formula": "ScTiSbO6", "space_group": "P-31c", "property": "point defect", "of": {"defect": "Nb on Ti's site"}, "method": {"name": "HSE06 supercell at one k-point, with the atoms held where r²SCAN left them after a search in PBEsol, and corrected for its size", "program": "VASP 6.6.1, with our DFT code for the band gap and the permittivities, and pydefect 0.10.1 for the correction"}, "notes": ["Charges from +1 to −1 were calculated, in a supercell of 72 atoms whose images lie 10.2 Å apart. There, at one mean-value k-point, away from Γ, VASP relaxed ten defect structures with PBEsol, and then, with r²SCAN, the best at each charge that the defect held. A relaxation stops, often at its first step in the second functional, once it is predicted to gain under 4 meV more in the first or 8 meV in the second, and that gain is counted. One that runs out of steps may have up to 50 meV left. The size correction (after Kumagai and Oba) uses a static permittivity of 27 to 28 by axis.", "Where Nb has a partly filled d or f shell, its levels are less sure, since its structures and spins come from semilocal functionals, and a hybrid too can misplace such a shell.", "Only the nearest neighbours are listed, so longer bonds may be left out.", "The remaining notes are on the crystal's structure and ground state.", "In a wide-gap oxide of Ti, V, Nb, Ta, Mo or W, the gap in r²SCAN is typically 0 to 15% below the measured edge of absorption, by our tests."], "caution": "Some of these results are doubtful; see the notes after them.", "structure": {"cell": {"a": 5.103, "c": 9.12}, "sites": [["Sc", "2b", 0, 0, 0], ["Ti", "2c", "1/3", "2/3", 0.25], ["Sb", "2d", "2/3", "1/3", 0.25], ["O", "12i", 0.0025, 0.3497, 0.1334]], "relaxed_in": "r²SCAN", "starting_structure": "a calculated one from the Alexandria database"}, "values": {"host_band_gap_eV": 4.44, "stable_charges": [1, 0, -1], "transition_levels": [{"charges": "+1/0", "above_valence_band_eV": 3.77, "below_conduction_band_eV": 0.67}, {"charges": "0/-1", "above_valence_band_eV": 4.24, "below_conduction_band_eV": 0.2}]}, "ground_state": {"method": "r²SCAN", "program": "our DFT code", "energy_above_hull_meV_per_atom": 58, "magnetic_order": "none"}, "notes_on_the_results": {"notes": ["VASP then ran HSE06 on four of the defect's structures and on the perfect cell, with the atoms held. Those are the states that were stable in r²SCAN or might become so, with any other spin that lay lowest in PBEsol but that neither of the two could hold, and the hybrid hasn't tested any other charge. The valence-band top is the perfect cell's highest level, moved by r²SCAN's step from its k-point to the true top, and the gap of 4.4 eV is HSE06's by our DFT code. These values leave out spin–orbit coupling, which hardly changes the ground state's gap.", "As the Fermi level rises through the gap, the defect's charge goes from +1 to 0, then −1. (+1/0) lies 3.77 eV above the valence-band top and 0.67 eV below the conduction-band bottom. (0/−1) lies 4.24 eV above the valence-band top and 0.20 eV below the conduction-band bottom.", "Counting from the valence-band top, the study from r²SCAN's energies, in the same gap, has (+1/0) at 3.68 eV; (0/−1) unsettled at 4.20 eV. That study's energy at a charge of 0 isn't plain r²SCAN's, whose self-interaction tends to spread a carrier. The trapped electron's energy is taken from its orbital, as calculated in the same structure without that carrier.", "At a charge of +1, it has 6 O at 2.00 Å, where Ti had 6 O at 1.97 Å. At a charge of 0, with one unpaired electron and 79% of the atoms' spin on one Nb, it has 6 O at 2.02 to 2.11 Å, where Ti had 6 O at 1.97 Å. At a charge of −1, it has 6 O at 1.91 to 2.08 Å, where Ti had 6 O at 1.97 Å.", "With self-interaction taken out, the study in r²SCAN traps an electron 0.76 eV from the conduction-band bottom, at a charge of 0. Methods can differ by half an eV or more on such a carrier, even on one structure.", "In the study in r²SCAN, the last electron at a charge of −1 is bound hardly more deeply, if at all, than one that traps itself in the perfect crystal, which gains 0.42 eV with its self-interaction avoided. So it may belong or pass to the host, and that charge may not be stable. In such a compound of Ti, HSE06's gap may be too wide as well as too narrow, and the levels' depths err with it."], "on_the_method": {"known_error": "Twenty donors' levels were 0.13 eV from measured ones on average, but the eight deeper than 0.1 eV were 0.3 off and the worst 1.2."}}, "run_times": {"this_property": ["Our DFT code, r²SCAN single point (18 atoms, 48 k-points): 11 s on 4 vCPUs (Intel Xeon).", "Our DFT code, HSE06 single point with band energies (18 atoms, 32 k-points, bands at 1 k-point): 31 s on 16 vCPUs (Intel Xeon).", "Our DFT code, r²SCAN single point with band energies (18 atoms, 144 k-points, bands at 4 k-points): 23 s on 4 vCPUs (Intel Xeon).", "Our DFT code, r²SCAN DFPT Γ-point phonons, permittivity and Born charges with their ground state (18 atoms, 48 k-points, further k-points of its own for the field's response): 26 s on 16 vCPUs (AMD EPYC).", "pydefect, finite-size charge corrections, 18 runs: 1 to 3 s each on 4 vCPUs (AMD EPYC), summing to 39 s.", "Its runs, timed or not, include those on the perfect crystal, and the semilocal search for the defect's structures."]}}